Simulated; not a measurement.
{"formula": "K2SnP2O7", "space_group": "P2_1/c", "property": "effective masses", "method": {"name": "r²SCAN without spin–orbit coupling or phonons, as the bare bands' conductivity masses, averaged over each edge's carriers at 300 K", "program": "The DFT code and BoltzTraP2 26.3.1", "known_error": "We have no test on bands as narrow as its holes', whose masses depend strongly on the functional, and whose real carriers often hop as small polarons, while in our tests the electrons' masses of 12 semiconductors were 8% off HSE06's."}, "notes": ["A carrier's mass is the harmonic mean over directions.", "The distance to the next band is the least at one k-point, among the states within 0.1 eV of the edge.", "A density-of-states mass gives the effective density of states at 300 K, and can lie under the conductivity mass where a band isn't parabolic.", "Spin–orbit coupling on its heavy atoms can change the masses markedly.", "Coordinates of k are in the reciprocal axes of the conventional cell.", "The remaining notes are on the crystal's structure and ground state.", "The gap in r²SCAN is typically 20 to 30% too narrow, by our tests."], "values": {"electron_mass_mₑ": 2.0, "electron_masses_by_direction_mₑ": {"at 14° from the normal to the ab plane": 1.5, "along b": 1.6, "at 14° from a": 5.0}, "electron_density_of_states_mass_mₑ": 2.4, "effective_density_of_conduction_states_at_300_K_per_cm3": 9.6e+19, "conduction_bottom_at": "Γ", "distance_to_the_next_conduction_band_eV": 0.0, "hole_mass_mₑ": 25, "hole_masses_by_direction_mₑ": {"along b": 17, "at 3° from the normal to the bc plane": 27, "at 3° from c": 39}, "hole_density_of_states_mass_mₑ": 19, "effective_density_of_valence_states_at_300_K_per_cm3": 2.1e+21, "valence_top_at": "zone-boundary point k = (0, 0.5, 0)", "distance_to_the_next_valence_band_eV": 0.0}, "structure": {"cell": {"a": 9.826, "b": 6.751, "c": 13.085, "beta": 117.51}, "sites": [["K", "4e", 0.0152, 0.1265, 0.1481], ["K", "4e", 0.4735, 0.6449, 0.6573], ["Sn", "4e", 0.2489, 0.1626, 0.4965], ["P", "4e", 0.1382, 0.6312, 0.1483], ["P", "4e", 0.3483, 0.6369, 0.8546], ["O", "4e", 0.0063, 0.0229, 0.367], ["O", "4e", 0.1134, 0.6902, 0.5746], ["O", "4e", 0.2132, 0.7025, 0.283], ["O", "4e", 0.2567, 0.0158, 0.6443], ["O", "4e", 0.3204, 0.0518, 0.2876], ["O", "4e", 0.3328, 0.6106, 0.966], ["O", "4e", 0.4965, 0.7441, 0.8781]], "relaxed_in": "r²SCAN", "starting_structure": "a calculated one from the Materials Project"}, "ground_state": {"method": "r²SCAN", "program": "dft", "energy_above_hull_meV_per_atom": 0, "magnetic_order": "none"}, "notes_on_the_results": {"notes": ["Two bands meet at the valence top, to within 5 meV."]}, "run_times": {"this_property": ["r²SCAN single point with band energies, 7 runs (48 atoms, 12 k-points): from 9 s (bands at 1 k-point) to 1.8 min (bands at 320 k-points) on 16 vCPUs (AMD EPYC), summing to 7.1 min.", "BoltzTraP2, band interpolation and Boltzmann transport (48 atoms, 8 bands, 523 irreducible k-points): 10 s on 4 vCPUs (Intel Xeon).", "Together these used 1.9 vCPU-hours."]}}